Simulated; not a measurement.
{"formula": "Sc2MgCrC", "space_group": "P4/mmm", "property": "Bader charges", "method": {"name": "r²SCAN, with Bader's analysis of the density", "program": "our DFT code", "known_error": "In our tests on over 100 crystals, our DFT code's and VASP's mean charges of an element differed by 0.01 e in the median, and by about 0.3 e at most, in perchlorates, where our DFT code's match a calculation with all the electrons."}, "notes": ["A Bader charge is not an oxidation state: in a salt it's usually smaller, and in an alloy it also counts how the atoms share the space.", "Our own script averages the atoms' charges, and gives any maximum of the density on a bond between two like atoms of a non-metal or metalloid to those atoms.", "Electrons between the atoms, as in an electride, count as an atom's unless the density has a maximum there.", "The remaining notes are on the crystal's structure and ground state.", "r²SCAN puts the magnetic metals Cr, Fe and Co too low in energy beside many of their compounds, so one that has been made can seem unstable, most of all where that element is among its competing phases.", "r²SCAN can give a metal moments that are too large, or that the real one lacks, and can choose the wrong order."], "caution": "Some of these results are doubtful; see the notes after them.", "values": {"mean_charges_e": {"Sc": 1.38, "Mg": null, "Cr": -0.62, "C": -2.19}, "mean_basin_volumes_Å3": {"Sc": 13.2, "Mg": 13.5, "Cr": 24.9, "C": 16.3}, "electrons_outside_the_atoms_per_formula_unit": null}, "structure": {"cell": {"a": 4.674, "c": 3.931}, "sites": [["Sc", "2e", 0, 0.5, 0.5], ["Mg", "1a", 0, 0, 0], ["Cr", "1c", 0.5, 0.5, 0], ["C", "1d", 0.5, 0.5, 0.5]], "relaxed_in": "r²SCAN", "starting_structure": "a calculated one from the Alexandria database"}, "ground_state": {"method": "r²SCAN", "program": "our DFT code", "energy_above_hull_meV_per_atom": 91, "magnetic_order": "ferromagnetic"}, "notes_on_the_results": {"notes": ["The density has maxima away from the nuclei, whose 0.59 electrons per formula unit belong to no atom.", "Some are so faint that a small change of the density could remove them. Mg has +0.64 e with them and about +0.06 without, so its charge is not settled.", "The basins leave out 6% of the cell, where the density is under 0.001 electrons per bohr³ or belongs to no atom."]}, "run_times": {"this_property": ["Our DFT code, r²SCAN single point with Bader charges (5 atoms, 1,008 k-points, spin-polarised): 50 s on 4 vCPUs (Intel Xeon)."]}}